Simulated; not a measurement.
{"formula": "CuSCN", "space_group": "Pbca", "property": "relaxed structure and ground state", "method": {"name": "LDA", "program": "dft", "in_general": "The crystal is relaxed with density functional theory in a plane-wave PAW code, using LDA, the local density approximation, with spin. DFT starts from a learned potential's guess (PET-MAD or PET-OMat) where that lies near the starting structure, and from the starting structure too where the guess goes far. A few collinear magnetic orders are tried wherever a moment survives, and the relaxation keeps the starting symmetry unless such an order lowers it. All this is at 0 K, for perfectly ordered crystals, without zero-point energy, spin–orbit coupling, a Hubbard U or long-range dispersion forces.", "caveats": ["Its PAW files were made for PBE, and in tests two programs' LDA formation energies typically differed by 0.01 eV per atom, and by 0.02 in oxides."]}, "structure": {"cell": {"a": 6.375, "b": 10.833, "c": 6.967}, "sites": [["Cu", "8c", 0.1359, 0.186, 0.1526], ["C", "8c", 0.1389, 0.5749, 0.7946], ["N", "8c", 0.1167, 0.0243, 0.2327], ["S", "8c", 0.1756, 0.7157, 0.881]], "relaxed_in": "LDA", "starting_structure": "a calculated one from the Materials Project", "before_relaxation": {"space_group": "Pbca", "cell": {"a": 6.659, "b": 11.005, "c": 7.223}, "sites": [["Cu", "8c", 0.1363, 0.1841, 0.1561], ["C", "8c", 0.1397, 0.5782, 0.7954], ["N", "8c", 0.118, 0.0194, 0.2319], ["S", "8c", 0.1738, 0.7165, 0.8825]]}}, "values": {"volume_Å3_per_atom": 15.03, "density_g_per_cm3": 3.36, "formation_energy_eV_per_atom": 0.13, "band_gap_eV": 2.13, "least_direct_gap_eV": 2.2, "magnetic_order": "none"}, "notes_on_the_results": {"notes": ["Relaxed CuSCN: space group Pbca, 32 atoms in the primitive cell, 15.03 Å³ per atom, 3.36 g/cm³", "Neighbours: Cu has 1 N at 1.84 Å and 3 S (2 at 2.26 and 1 at 2.27 Å) [CuNS₃ tetrahedron, angles 104 to 115°]. C has 1 N at 1.17 Å and 1 S at 1.66 Å (N–C–S 179°). N has 1 C at 1.17 Å and 1 Cu at 1.84 Å (C–N–Cu 168°). S has 1 C at 1.66 Å and 3 Cu (2 at 2.26 and 1 at 2.27 Å). The shortest Cu–Cu distance is 3.46 Å.", "Formation energy: 0.130 eV per atom, from fcc Cu (space group Fm-3m), graphite (space group P6_3/mmc), N₂ molecules and orthorhombic S₈ (space group Fddd).", "Magnetism: no moments survive from a start with parallel spins.", "Band gap (LDA): 2.13 eV, indirect, from Γ to a point near k = (0.02, 0.42, 0.41). The least direct gap is 2.20 eV, at Γ. Here k is in the reciprocal axes of the conventional cell."]}, "run_times": {"this_calculation": ["The learned potential PET-MAD, first guess at the structure, which DFT may not use (32 atoms): 11 s on 4 vCPUs (Intel Xeon).", "LDA single point, 2 runs (32 atoms): 33 s (24 k-points, spin-polarised) and 37 s (90 k-points) on 4 vCPUs (AMD EPYC).", "LDA relaxation (32 atoms, 24 k-points, 7 steps): 8 s on 16 vCPUs (AMD EPYC).", "LDA single point with band energies, 2 runs (32 atoms, 24 k-points): 11 s (bands at 22 k-points) and 14 s (bands at 58 k-points) on 16 vCPUs.", "LDA single point with band energies, 2 runs (32 atoms, 24 k-points): 22 s (bands at 18 k-points) and 32 s (bands at 15 k-points) on 4 vCPUs (AMD EPYC).", "Together these used 18 vCPU-minutes."]}}